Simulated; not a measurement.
{"formula": "FeAu8", "space_group": "I4/mmm", "property": "Mössbauer parameters", "of": {"nucleus": "197Au"}, "method": {"name": "r²SCAN", "program": "dft", "known_error": "Those of linear gold(I) were 11 to 38% too small, and those of square-planar gold(III) up to 1.9 mm/s off, most of all where the measured one is near zero. These runs use the DFT code's usual PAW data, as the ground state did."}, "notes": ["The hyperfine field rests on the calculated magnetic order, leaves out its orbital and dipolar parts, which can be as large, and isn't given as a value. It has hardly been tested at this nucleus, and may be several times off.", "Spin–orbit coupling is left out, which can move the gradients at and beside Au. In our tests it moved some heavy elements' by next to nothing, and Bi's in Bi₂Se₃ by over half.", "The gradients are those of the magnetic state, whose order, uneven filling of the orbitals or slight distortion can give a site a gradient or an asymmetry that the structure's symmetry forbids.", "Where the asymmetry is near 1, the signs and Vzz's axis say little.", "A range runs over a site's atoms, which the magnetic state makes differ.", "The remaining notes are on the crystal's structure and ground state.", "r²SCAN puts the magnetic metals Cr, Fe and Co too low in energy beside many of their compounds, so one that has been made can seem unstable, most of all where that element is among its competing phases.", "r²SCAN can give a metal moments that are too large, or that the real one lacks, and can choose the wrong order."], "caution": "Some of these results are doubtful; see the notes after them.", "values": {"sites": {"Au1": {"isomer_shift_mm_per_s": null, "quadrupole_splitting_mm_per_s": -0.48, "Vzz_1e21_V_per_m2": -4.36, "asymmetry": 0.5, "Vzz_axis": "at 79° to its shortest bond (to Fe)", "contact_hyperfine_field_T": null}, "Au2": {"isomer_shift_mm_per_s": null, "quadrupole_splitting_mm_per_s": {"from": -0.37, "to": 0.39}, "Vzz_1e21_V_per_m2": {"from": -3.08, "to": 3.28}, "asymmetry": {"from": 0.85, "to": 0.93}, "contact_hyperfine_field_T": null}}}, "structure": {"cell": {"a": 8.783, "c": 4}, "sites": [["Fe", "2a", 0, 0, 0], ["Au", "8h", 0.3383, 0.3383, 0], ["Au", "8i", 0.3297, 0, 0]], "relaxed_in": "r²SCAN", "starting_structure": "a calculated one from the Alexandria database"}, "ground_state": {"method": "r²SCAN", "program": "dft", "energy_above_hull_meV_per_atom": 43, "magnetic_order": "antiferromagnetic"}, "notes_on_the_results": {"notes": ["The parameters are for atoms at rest. Velocities are for the γ ray of 77.3 keV. The splitting has the sign of eQVzz, for the ground level's tabulated quadrupole moment Q of +547 mb (Stone, IAEA, INDC(NDS)-0833, 2021). A site's number counts its element's sites in the structure's order.", "At Au1 the isomer shift comes out as −0.02 mm/s.", "At Au1 the calculation gives a contact hyperfine field of size 7.4 T.", "At Au2 the isomer shift comes out as −0.33 mm/s.", "At Au2, a coarser mesh of k-points changes the quadrupole splitting by 0.03 mm/s.", "At Au2 the calculation gives a contact hyperfine field of size 13.8 to 17.1 T.", "By Löwdin's projections in the DFT code, Au1's d orbitals hold 9.76 electrons, and dxy + dx²−y² − (dxz + dyz)/2 − dz² is 0.00, with z along the axis of Vzz; Au2's d orbitals hold 9.77 electrons, and dxy + dx²−y² − (dxz + dyz)/2 − dz² is +0.01, with z along the axis of Vzz. These counts move charge from anions to cations, so they compare only between sites with like neighbours, and to about 0.03 electron. A positive imbalance makes Vzz more positive, but uneven p orbitals, which aren't counted, often outweigh it.", "The isomer shift is against a source in Pt, from the density at the nucleus by a straight line that is fitted to the measured shifts of 12 sites. It misses those by nearly a fifth of their range, so the shift isn't given as a value.", "The remaining notes are on the crystal's structure and ground state.", "In its magnetic order, a distortion strains the crystal by up to 0.9% and shifts atoms by up to 0.02 Å, which is averaged out in the structure that is given."]}, "run_times": {"this_property": ["r²SCAN single point with electric field gradients (18 atoms, 700 k-points, spin-polarised): 3.4 min on 16 vCPUs (Intel Xeon).", "r²SCAN single point with electric field gradients on a coarser k-mesh as a check (18 atoms, 300 k-points, spin-polarised): 2.6 min on 16 vCPUs (Intel Xeon).", "r²SCAN single point (18 atoms, 300 k-points, spin-polarised): 2.0 min on 16 vCPUs (Intel Xeon).", "Together these used 2.1 vCPU-hours."]}}